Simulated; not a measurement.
{"formula": "Tl3Tm2YS6", "space_group": "C2/m", "property": "band gap", "method": {"name": "HSE06, without phonons or spin–orbit coupling, but for the values that name the coupling", "program": "our DFT code", "known_error": "In our tests on six semiconductors with 4f electrons in the core, HSE06's gap was narrower than the measured one, mostly an edge of absorption, by 0.35 eV on average and by up to 0.6."}, "notes": ["Real 4f levels can lie within the gap, and absorb light below it.", "Coordinates of k are in the reciprocal axes of the conventional cell.", "The remaining notes are on the crystal's structure and ground state.", "Tm is calculated as trivalent, with its 4f electrons held in the core, so their moment and levels are left out. Its PAW file is pslibrary's, regenerated with an added f projector that was set by agreement with VASP.", "Tm's empty 4f level may really lie below the conduction band, and narrow the gap.", "The ground state's values with spin–orbit coupling are our DFT code's without it, plus the changes that VASP finds in r²SCAN, since our DFT code can't add it with our PAW files that hold 4f electrons in the core."], "caution": "The crystal's structure or ground state is in some doubt; see the notes after the results.", "values": {"band_gap_eV": 1.92, "gap_type": "indirect", "valence_top_at": "zone-boundary point k = (0, 0, 0.5)", "conduction_bottom_at": "zone-boundary point k = (0, 1, 0)", "least_direct_gap_eV": 2.52, "least_direct_gap_at": "zone-boundary point k = (0, 0, 0.5)", "band_gap_with_spin_orbit_eV": 1.8, "least_direct_gap_with_spin_orbit_eV": 2.3}, "structure": {"cell": {"a": 6.839, "b": 11.846, "c": 7.802, "beta": 106.99}, "sites": [["Tl", "2a", 0, 0, 0], ["Tl", "4g", 0, 0.334, 0], ["Tm", "4h", 0, 0.1667, 0.5], ["Y", "2d", 0, 0.5, 0.5], ["S", "4i", 0.2284, 0, 0.6973], ["S", "8j", 0.2349, 0.3312, 0.6982]], "relaxed_in": "r²SCAN+rVV10", "starting_structure": "a calculated one from the Alexandria database"}, "ground_state": {"method": "r²SCAN+rVV10", "program": "our DFT code", "energy_above_hull_meV_per_atom": 1, "band_gap_eV": 1.59, "band_gap_with_spin_orbit_eV": 1.48, "magnetic_order_without_4f_moments": "none"}, "notes_on_the_results": {"notes": ["The gap with spin–orbit coupling is HSE06's, less the 0.12 eV that the coupling takes from the gap in VASP's r²SCAN on this structure. That is only an estimate, and may be too wide, since VASP's band edges weren't searched for. The least direct gap with it is estimated in the same way. The coupling can't be added in our DFT code, since our PAW files with 4f electrons in the core are only scalar-relativistic.", "The remaining notes are on the crystal's structure and ground state.", "The ground state's band edges weren't searched for again with spin–orbit coupling, so its gap with that may be too wide."]}, "run_times": {"this_property": ["Our DFT code, HSE06 single point with band energies (12 atoms, 36 k-points, bands at 3 k-points): 1.9 min on 16 vCPUs (Intel Xeon)."]}}